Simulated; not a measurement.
{"step": "HI* + O* → OH* + I*", "face": "ScSi(010)", "about": "Part of a network of reactions for the thermal atomic layer deposition of ScSi on itself. The slab was cut from the crystal at rev-vdW-DF2's lattice (a = 3.975, b = 9.870, c = 3.658 Å), and is 7.6 Å thick, with its lowest 50% of atoms held and Sc and Si outermost. In rev-vdW-DF2 it had the lowest surface energy of 26 endings of 9 low-index faces that aren't polar, each in its smallest cell, at chemical potentials midway between those of the film's equilibria with its two neighbouring solids. In rev-vdW-DF2's tests of this slab with Cl, CO and an adatom, a finer k-mesh than the energies' moved an energy of adsorption by up to 0.01 eV (0.6%), a wider cell (where the site was the same) by 0.007 eV (0.3%), and more held layers by 0.02 eV (1.1%), where the percentages are of those energies' mean size. Its low work function can bring the program's warning of density in the vacuum, but 7.5 Å more vacuum moved the energies of HN(CH₃)₂, CH₃ and Br by at most 0.001 eV (0.1% of their binding).", "method": "Plane-wave PAW DFT in our DFT code. rev-vdW-DF2 made the structures and vibrations, from starts that learned potentials proposed, and r²SCAN+rVV10, optB88-vdW and RPBE are single points on those structures. optB88-vdW is close kin to rev-vdW-DF2, so their agreement shows little, and RPBE has no dispersion, so it binds large fragments too weakly. A star marks what is adsorbed. Each fragment is alone in its cell on a clean face, where a film that grows is crowded and rough. Energies are electronic, with no zero-point energy unless they say so. The slab is Sc32Si32, with its lowest 32 atoms held, in a cell of 1.16 nm² by 25 Å, with a dipole correction. Its k-mesh is 2×2 shifted for structures and 3×3 for energies, which are extrapolated from a Gaussian smearing of 0.2 eV. Each energy had a search for lower electronic states. rev-vdW-DF2's also tested for a magnet, and the other methods have spin only where it found one. Wavenumbers are with the slab held still, so by the reduced mass the stretch of a bond to one of its atoms is too low, by up to about half where that atom is much the lighter. Reactants and products are each at their lowest found, and apart, from runs that aren't among those timed here. Atoms count as bonded within 1.22 times the sum of their covalent radii plus 0.1 Å, and hollows of different stacking aren't told apart.", "search": "The learned potential PET-MAD began 18 scans and 40 guesses with the bonds half made, and refined the lowest, which it also tried at 24 other places. Another learned potential climbed from 32 copies of the lowest tops. DFT tried 3 of the lowest paths, and a lower one may exist. Moves between sites and conformers are taken to be faster than the step. One calculator jumped between all these structures, which is the likely cause of any warning on its trajectory's energy.", "known_errors": ["Against 15 barriers of small molecules on Ru, Rh, Ir and NiAl, derived from measurements (three are those of functionals that match molecular beams, one of them RPBE), the mean absolute error was 0.41 eV (46% of the mean size) in rev-vdW-DF2, 0.50 (55%) in r²SCAN+rVV10, 0.35 (39%) in optB88-vdW and 0.16 (18%) in RPBE. On average rev-vdW-DF2 put the 7 from the gas 0.56 eV (77%) too low, the 5 splittings on the surface 0.29 eV (31%) too low and the 3 recombinations 0.28 eV (22%) too high. In rev-vdW-DF2, 29 differences between them of over 0.2 eV (0.87 on average) were 58% off, and 86% had the right sign. So rev-vdW-DF2 missed our pass mark (0.2 eV and 25%, with differences under 50% off and 85% right in sign). RPBE met it. Trends between faces are barely tested. No measured case had a halogen, a precursor or a large ligand, or was on Mo or a silicide.", "A random 162 steps were searched again on PET-MAD alone, about three times as hard and from another seed. In rev-vdW-DF2 its top was over 0.1 eV lower (about 14% of a typical barrier) in 24, and that much higher in 11. Only 10 of the lower ones were converged saddles that lead to the products, and those were at most 0.5 eV lower.", "As a test of the program alone, VASP made r²SCAN+rVV10 single points on the same structures for 1099 steps of smaller fragments without spin. Its barriers differed from our DFT code's by a mean 0.004 eV (0.6% of their mean size), and by at most 0.03."], "outcome": "The top is a saddle that was converged on DFT's forces, with a negative curvature along its mode. DFT relaxations from its two sides gave the structures before and after it. Those could stop at 0.05 eV/Å, so either may be a shelf and no true minimum.", "top_above_the_reactants_eV": {"rev-vdW-DF2": -0.02, "r²SCAN+rVV10": -0.04, "optB88-vdW": -0.03, "RPBE": 0.03, "range": "0.07 eV, of values near zero (0.02 eV without RPBE)"}, "reaction_energy_eV": {"rev-vdW-DF2": -2.27, "r²SCAN+rVV10": -2.55, "optB88-vdW": -2.27, "RPBE": -2.34, "range": "0.28 eV, 12% of their mean size (0.28 eV without RPBE)", "signs": "agree"}, "rates": {"about": "By transition-state theory, at kT/h over the highest in free energy of the top and the two sides, with no tunnelling, diffusion or count of equivalent paths. Where two fragments meet, a constant is per site, and is to be multiplied by both coverages. The adsorbate's atoms vibrate harmonically on a rigid slab, with imaginary modes and those under 50 cm⁻¹ raised to that, which understates the entropy of what is loosely bound.", "°C": [200, 300, 400], "forward": {"rev-vdW-DF2_zero_point_change_to_the_top_eV": 0.01, "rev-vdW-DF2_prefactor_over_the_top_at_300_°C_per_s": "1.6e+12", "log10_rate_constant_per_s": {"rev-vdW-DF2": [12.4, 12.4, 12.3], "r²SCAN+rVV10": [12.6, 12.5, 12.5], "optB88-vdW": [12.5, 12.4, 12.4], "RPBE": [11.8, 11.9, 11.9], "range": [0.8, 0.6, 0.6], "range_without_RPBE": [0.2, 0.1, 0.2]}}, "backward": {"rev-vdW-DF2_zero_point_change_to_the_top_eV": -0.13, "rev-vdW-DF2_prefactor_over_the_top_at_300_°C_per_s": "2.0e+12", "log10_rate_constant_per_s": {"rev-vdW-DF2": [-10.2, -6.2, -3.5], "r²SCAN+rVV10": [-13.0, -8.6, -5.5], "optB88-vdW": [-10.2, -6.2, -3.5], "RPBE": [-11.6, -7.4, -4.5], "range": [2.8, 2.4, 2.0], "range_without_RPBE": [2.8, 2.4, 2.0]}}}, "in_rev-vdW-DF2": {"apart": {"HI*": "I to 2 Sc", "O*": "O to 2 Sc", "I*": "I to 2 Sc", "OH*": "O to 2 Sc"}, "along_the_path": {"before": {"eV_against_the_top_on_the_structures_mesh": -0.01, "parting_I1–H2_Å": 1.71, "forming_H2–O3_Å": 4.08, "bonded": "I to 2 Sc; O to 2 Sc"}, "top": {"eV_against_the_top_on_the_structures_mesh": 0.0, "parting_I1–H2_Å": 1.68, "forming_H2–O3_Å": 3.12, "bonded": "I to 2 Sc; O to 2 Sc"}, "after": {"eV_against_the_top_on_the_structures_mesh": -2.33, "parting_I1–H2_Å": 2.96, "forming_H2–O3_Å": 0.98, "bonded": "I to 2 Sc; O to 2 Sc"}}, "at_the_top": {"bonds_to_the_slab_Å": {"I1–Sc(s)": [3.12, 3.12], "O3–Sc(s)": [1.94, 1.94]}, "own_bonds_Å": {"I1–H2": 1.68}, "bader_charge_e": -1.36, "bader_charges_e": {"I1": -0.08, "H2": -0.05, "O3": -1.23}, "work_function_eV": {"clean": 2.93, "with_it": 3.14}, "d_band_centre_of_the_bonded_atoms_when_clean_eV": 1.38, "largest_move_of_a_slab_atom_Å": 0.48, "wavenumbers_cm-1": "38i 39 66 182 288 383 411 484 1813", "structure_Å": "I1 0.00 0.00 2.56; H2 1.12 -1.03 3.27; O3 3.05 -2.80 1.58; Sc(s) 1.38 1.19 0.02; Sc(s) -1.07 -1.47 0.02; Sc(s) 2.06 -3.95 0.35; Sc(s) 4.11 -1.73 0.35"}}, "notes": ["In r²SCAN+rVV10, optB88-vdW the top lies below the reactants or the products, so the barrier is only the rise to the higher of those."], "run_times": ["a search for a fragment's poses with the learned potential PET-MAD (66 atoms): 89 s on 16 vCPUs (AMD EPYC).", "a search for a step's saddles with the learned potential PET-MAD (67 atoms): 1,554 s on 16 vCPUs (Intel Xeon).", "rev-vdW-DF2 search for a saddle and its ends in our DFT code, with the learned potential PET-MAD choosing the steps, 2 runs (67 atoms): 512 to 867 s each on 16 vCPUs (AMD EPYC, Intel Xeon).", "rev-vdW-DF2 relaxation of a slab in our DFT code (64 atoms): 66 s on 16 vCPUs (Intel Xeon).", "rev-vdW-DF2 single point on a slab in our DFT code, with a search for lower electronic states, 3 runs (64 to 67 atoms): 26 to 242 s each on 16 vCPUs (AMD EPYC, Intel Xeon).", "r²SCAN+rVV10 single point on a slab in our DFT code, with a search for lower electronic states, 2 runs (64 to 67 atoms): 99 to 116 s each on 16 vCPUs (AMD EPYC).", "optB88-vdW single point on a slab in our DFT code, with a search for lower electronic states, 2 runs (64 to 67 atoms): 34 to 72 s each on 16 vCPUs (AMD EPYC, Intel Xeon).", "RPBE single point on a slab in our DFT code, with a search for lower electronic states, 2 runs (64 to 67 atoms): 34 to 48 s each on 16 vCPUs (AMD EPYC, Intel Xeon).", "searches for saddles and their ends with a learned potential, and not DFT (67 atoms): 26 s on one shared H100.", "rev-vdW-DF2 force constants of an adsorbate by finite differences in our DFT code (67 atoms): 252 s on 16 vCPUs (AMD EPYC)."]}